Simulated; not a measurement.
{"formula": "Sr2Rh2ZnGa", "space_group": "Ibam", "property": "Bader charges", "method": {"name": "r²SCAN, with Bader's analysis of the density", "program": "our DFT code", "known_error": "In our tests on over 100 crystals, our DFT code's and VASP's mean charges of an element differed by 0.01 e in the median, and by about 0.3 e at most, in perchlorates, where our DFT code's match a calculation with all the electrons."}, "notes": ["A Bader charge is not an oxidation state: in a salt it's usually smaller, and in an alloy it also counts how the atoms share the space.", "Our own script averages the atoms' charges, and gives any maximum of the density on a bond between two like atoms of a non-metal or metalloid to those atoms.", "Electrons between the atoms, as in an electride, count as an atom's unless the density has a maximum there."], "values": {"mean_charges_e": {"Sr": 1.27, "Rh": -1.46, "Zn": 0.1, "Ga": 0.28}, "mean_basin_volumes_Å3": {"Sr": 21.2, "Rh": 31.3, "Zn": 15.6, "Ga": 15.4}}, "structure": {"cell": {"a": 6.169, "b": 14.284, "c": 6.181}, "sites": [["Sr", "8j", 0.2478, 0.1669, 0], ["Rh", "8j", 0.2405, 0.4103, 0], ["Zn", "4a", 0, 0, 0.25], ["Ga", "4b", 0.5, 0, 0.25]], "relaxed_in": "r²SCAN", "starting_structure": "a calculated one from the Alexandria database"}, "ground_state": {"method": "r²SCAN", "program": "our DFT code", "energy_above_hull_meV_per_atom": 89, "magnetic_order": "none"}, "run_times": {"this_property": ["Our DFT code, r²SCAN single point with Bader charges (12 atoms, 320 k-points): 12 s on 16 vCPUs (AMD EPYC)."]}}